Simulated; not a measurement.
{"formula": "Mg3Pd2AuIn3", "space_group": "P-62m", "property": "plasma frequency and Fermi velocity", "method": {"name": "r²SCAN", "program": "The DFT code and BoltzTraP2 26.3.1", "known_error": "In our tests on 28 metals, its plasma frequencies missed the measured ones by 13% in the median and were mostly too high, most of all in the magnets Fe and FeSn, at 1.7 and 2.6 times the measured."}, "notes": ["BoltzTraP2 interpolated the bands from 285 irreducible k-points. The sums over the Fermi surface are at 300 K, without spin–orbit coupling. The plasma frequency is Drude's, unscreened. All electrons are taken to have one mean free path λ, which isn't calculated. Correlations that make electrons heavier are left out."], "values": {"plasma_frequency_eV": 5.27, "rms_fermi_velocity_1e5_m_per_s": 9.15, "resistivity_times_mean_free_path_1e-16_ohm_m2": 17.6, "lowest_plasma_frequency_eV": 5.22, "highest_plasma_frequency_eV": 5.29, "resistivity_times_mean_free_path_along_best_axis_1e-16_ohm_m2": 16.1, "resistivity_times_mean_free_path_along_worst_axis_1e-16_ohm_m2": 18.5}, "structure": {"cell": {"a": 7.682, "c": 3.287}, "sites": [["Mg", "3f", 0.2819, 0, 0], ["Pd", "2c", "1/3", "2/3", 0], ["Au", "1b", 0, 0, 0.5], ["In", "3g", 0.6177, 0, 0.5]], "relaxed_in": "r²SCAN", "starting_structure": "a calculated one from the Alexandria database"}, "ground_state": {"method": "r²SCAN", "program": "dft", "energy_above_hull_meV_per_atom": 26, "magnetic_order": "none"}, "notes_on_the_results": {"notes": ["The plasma frequency is 5.29 eV in the ab plane and 5.22 along c, with a root mean square of 5.27. On their own k-mesh, these sums have 0.24 states per eV and atom at the Fermi level.", "The resistivity times λ is 18.5 × 10⁻¹⁶ Ω m² in the ab plane and 16.1 along c, with a harmonic mean of 17.6."]}, "run_times": {"this_property": ["r²SCAN single point with band energies (9 atoms, 300 k-points, bands at 56 k-points): 19 s on 4 vCPUs (Intel Xeon).", "r²SCAN single point with band energies, 4 runs (9 atoms, 300 k-points): from 14 s (bands at 132 k-points) to 31 s (bands at 285 k-points) on 16 vCPUs (Intel Xeon), summing to 95 s.", "BoltzTraP2, band interpolation and Boltzmann transport, 3 runs (9 atoms, 5 bands): from 10 s (56 irreducible k-points) to 12 s (285 irreducible k-points) on 4 vCPUs (Intel Xeon), summing to 33 s.", "Together these used 29 vCPU-minutes."]}}